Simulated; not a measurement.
{"formula": "La3YO6", "space_group": "Ia-3", "property": "point defect", "of": {"defect": "interstitial Y"}, "method": {"name": "r²SCAN supercell at one k-point, searched from several starting structures in PBEsol, relaxed in VASP, given its energies by single points in our DFT code, corrected for its size, and set against HSE06's band edges, with VASP's changes of energy in a larger supercell of 160 atoms", "program": "VASP 6.6.1 for the supercells' structures, with our DFT code for their energies, our DFT code for the band edges and the permittivity, and pydefect 0.10.1 for the correction", "known_error": "This sort of defect wasn't checked systematically, but donors' levels deeper than 0.1 eV were 0.4 eV from measured ones on average, and anion vacancies' 0.6 eV; formation energies were 0.5 eV off for Schottky and Frenkel pairs, nearly all in halides, and a like calculation of neutral oxygen vacancies was 0.8 eV off; those tests had no larger supercell. All those tests but the oxygen vacancies' had VASP's energies for the supercells, and not our DFT code's. The cells weren't relaxed again in our DFT code, which would usually change the energies only slightly."}, "notes": ["Charges from +3 to +1 were calculated, in a supercell of 80 atoms whose images lie 11.2 Å apart. There, at one mean-value k-point, away from Γ, VASP relaxed twelve defect structures with PBEsol, and then, with r²SCAN, the best at each charge that the defect held. A relaxation stops, often at its first step in the second functional, once it is predicted to gain under 4 meV more in the first or 8 meV in the second, and that gain is counted. One that runs out of steps may have up to 50 meV left. The size correction (after Kumagai and Oba) uses a static permittivity of 16.4.", "The remaining notes are on the crystal's structure and ground state.", "The gap in r²SCAN is typically 20 to 30% too narrow, by our tests."], "caution": "Some of these results are doubtful; see the notes after them.", "values": {"host_band_gap_eV": 4.52, "stable_charges": null, "transition_levels": [{"charges": "+3/+2", "above_valence_band_eV": null, "below_conduction_band_eV": null}], "formation_energy_with_fermi_level_at_valence_band_top_eV": {"+3": -8.08, "+2": null}, "formation_energy_with_fermi_level_in_mid_gap_eV": -1.29, "growth_for_these_energies": {"favours_the_defect": "most", "chemical_potentials_from_elements_at_0_K_eV": {"Y": -0.47}, "in_equilibrium_with": ["the phases into which the crystal would decompose, in its place", "elemental La", "solid La₂O₃ from the Materials Project", "solid Y₂O₃ from the Materials Project"]}, "opposite_growth": {"chemical_potentials_from_elements_at_0_K_eV": {"Y": -8.03}, "in_equilibrium_with": ["the phases into which the crystal would decompose, in its place", "O₂ gas at 1000 K and 1 bar", "solid Y₂O₃ from the Materials Project"], "adds_to_formation_energy_eV": 7.56}}, "structure": {"cell": {"a": 11.192}, "sites": [["La", "24d", 0.2815, 0, 0.25], ["Y", "8a", 0, 0, 0], ["O", "48e", 0.0954, 0.1343, 0.6266]], "relaxed_in": "r²SCAN", "starting_structure": "an ordered model of a disordered alloy, made by putting other elements into a structure from the Materials Project or the Crystallography Open Database and relaxing it with the learned potential PET-OMat"}, "ground_state": {"method": "r²SCAN", "program": "our DFT code", "energy_above_hull_meV_per_atom": 23, "magnetic_order": "none"}, "notes_on_the_results": {"notes": ["Aligned by the mean electrostatic potential, HSE06's valence-band top lies 0.69 eV below r²SCAN's, and its conduction-band bottom 0.33 eV above r²SCAN's, whose gap is 3.50 eV with the supercell's settings. Unless it is said below, a deep level stays put while those edges move, so its depth changes by that edge's shift.", "The formation energies and levels are from single points in our DFT code with r²SCAN, at the same k-point, on the structures that VASP relaxed: the perfect cell's and the defect's at charges of +3, +2 and +1. The elements' energies are our DFT code's too, as the chemical potentials are. The structures, the spins, the orbitals that decide which states count, the trapped electron's binding, the band masses and the changes in the larger supercell are VASP's. So are r²SCAN's own gap and band edges above.", "With r²SCAN, VASP also relaxed the states that are stable or nearly so in a larger supercell, of 160 atoms whose images lie 15.8 Å apart, and corrected them likewise. That changed their energies by −0.01 eV at +3 and −0.02 eV at +1. The results include those changes, while the structures and any other state's energy are the first cell's. Counting from the valence-band top, the first cell alone gave (+3/+1) unsettled at 4.11 eV; (+1/0) not settled.", "The level (+3/+2) isn't settled: at a charge of +2, the search for a trapped electron found only one that has at most a quarter of its orbital on any one atom, and whose depth this method can't give. It isn't known whether the defect can turn negative. At a charge of +1 the electron has a wide orbital made of the band's own states, so that electron's energy is counted from the conduction-band bottom, and moves with it from r²SCAN to HSE06.", "At a charge of +3, it has 6 O at 2.13 to 2.54 Å. At a charge of +1, it has 6 O at 2.14 to 2.52 Å.", "These energies put the crystal 23 meV per atom above its competing phases of other formulas, which is within the functional's error, so it is taken as level with them, which narrows the chemical potentials' range or fixes them. From its element at 0 K, whatever else that would form, it costs 0.47 eV less.", "Much of the conduction-band bottom lies on La, whose 4f levels r²SCAN misplaces, so the defect's levels are less sure than usual.", "These further numbers aren't settled. A state at a charge of +2 isn't counted, since a carrier might trap itself more deeply. If it is counted, then by r²SCAN's own states, at +3, +2 and +1, (+3/+2) lies 0.96 eV below the conduction-band bottom. At a charge of +2 the search for a trapped electron found one that is bound by 1.07 eV, but only 14% of it lies on its leading atom. The distortion that traps the electron costs 0.84 eV, so that its light would peak at 2.61 eV. With a calculated band mass of 0.66 free-electron masses, a hydrogen-like model would bind the electron at a charge of 0 by roughly 0.033 eV.", "A separate search, for the crystal's doping limits, found this defect lower in the first supercell, with a formation energy at the valence-band top of −4.52 eV at a charge of +2 (for a charged state, that is VASP's energy plus the two codes' difference in this study). So which charges are stable isn't settled, nor is any level or energy that this undercuts. Whether a charge more negative than +2 is stable isn't known, since that turns on an energy that this method can't give.", "These numbers aren't settled, and are only for information. The charges that came out stable are +3, +1 and 0. With the Fermi level at the valence-band top, the formation energy came out at −3.80 eV or less at a charge of +2, 0.14 eV at +1 and 4.63 eV or less at 0. A bound isn't a run's energy, but that of the next charge with a weakly bound carrier added. Counted from the valence-band top, the runs put the level (+3/+1) at 4.11 eV.", "O₂ is taken as no richer than at 1000 K and 1 bar, and all else is at 0 K. With the Fermi level less than 2.69 eV above the valence-band top its energy is below zero, so it would form until it had pushed the Fermi level back.", "Only its likeliest places were calculated, so a lower one may have been missed. Only the nearest neighbours are listed, so longer bonds may be left out. Where Y has a partly filled d shell, its levels are less sure, since r²SCAN misplaces such a shell. HSE06 often makes so wide a gap too narrow, by a few tenths of an eV or, in the widest, by over 2 eV, so levels may lie further from one edge or both than is given, and one just inside the true gap may be missed. The edges' error also passes into the formation energies of charged states, and of those with a shallow or localised carrier.", "The remaining notes are on the crystal's structure and ground state.", "Another structure of this formula, one built by analogy in space group R-3, lies 20 meV per atom below the crystal."]}, "run_times": {"this_property": ["Our DFT code, r²SCAN single point (40 atoms, 3×3×3 k-mesh): 16 s on 4 vCPUs (AMD EPYC).", "Our DFT code, HSE06 single point with band energies (40 atoms, 2×2×2 k-mesh, bands at 1 k-point): 2.9 min on 16 vCPUs (AMD EPYC).", "Our DFT code, r²SCAN single point with band energies (40 atoms, 3×3×3 k-mesh, bands at 4 k-points): 8 s on 16 vCPUs (AMD EPYC).", "Our DFT code, r²SCAN DFPT Γ-point phonons, permittivity and Born charges with their ground state (40 atoms, 3×3×3 k-mesh, further k-points of its own for the field's response): 2.1 min on 16 vCPUs (AMD EPYC).", "pydefect, finite-size charge corrections, 25 runs: 2 to 15 s each on 4 vCPUs, summing to 1.8 min.", "Our DFT code, r²SCAN single point, 4 runs (1 k-point): from 82 s (80 atoms) to 1.9 min (81 atoms, spin-polarised, charged cell) on 4 vCPUs (Intel Xeon), summing to 6.3 min.", "Its runs, timed or not, include those on the perfect crystal, and any on an element, but not those behind its hull of competing phases."]}}